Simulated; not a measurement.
{"formula": "Cs3TeO4F", "space_group": "P-43m", "property": "refractive index and optical absorption", "method": {"name": "r²SCAN+rVV10 by independent particles, moved to HSE06's gap, without excitons, local fields, phonons or spin–orbit coupling", "program": "dft", "known_error": "In our tests on 54 crystals with direct gaps over 1.2 eV, it missed the refractive index measured below the gap by 3% on average, while Abbe numbers were about a quarter too high, and absorption near the edge was often only half the measured."}, "notes": ["If p, d or f levels of Te form a band edge, spin–orbit coupling mixes them, which can brighten a weak or forbidden transition, though not one that parity forbids.", "The remaining notes are on the crystal's structure and ground state.", "The gap in r²SCAN+rVV10 is typically 20 to 30% too narrow, by our tests."], "structure": {"cell": {"a": 6.117}, "sites": [["Cs", "3c", 0, 0.5, 0.5], ["Te", "1a", 0, 0, 0], ["O", "4e", 0.1719, 0.1719, 0.1719], ["F", "1b", 0.5, 0.5, 0.5]], "relaxed_in": "r²SCAN+rVV10", "starting_structure": "a calculated one, made by putting other elements into a structure from the Materials Project or the Crystallography Open Database and relaxing it with the learned potential PET-OMat"}, "values": {"refractive_index_at_long_wavelengths": 1.62, "electronic_permittivity": 2.61, "refractive_index_at_589_nm": 1.64, "abbe_number": 44, "onset_of_direct_absorption_at_1_per_μm_eV": 5.5, "onset_above_band_gap_eV": 0.41, "onset_of_direct_absorption_at_10_per_μm_eV": 5.89, "direct_absorption_at_589_nm_per_μm": 0, "efficiency_of_an_ideal_solar_cell_0.5_μm_thick_by_direct_absorption_percent": 0.0}, "ground_state": {"method": "r²SCAN+rVV10", "program": "dft", "energy_above_hull_meV_per_atom": 23, "magnetic_order": "none"}, "notes_on_the_results": {"notes": ["Every transition is moved up by 1.30 eV, which makes the least direct gap 5.09 eV, as in HSE06. That is also its band gap.", "The transition across r²SCAN+rVV10's least direct gap, at Γ, is weak: its Kane energy 2|p|²/m is 0.25 eV, as a mean over polarisations. That is summed over the 3 transitions within about 0.03 eV of the lowest. The first transition at that point whose mean Kane energy is 1 eV or more lies 0.74 eV higher.", "Direct absorption that is under 1 per μm, but can still matter in a thick piece, begins at the least direct gap of 5.09 eV.", "Up to 12 eV, the mean ε₂, smoothed by 0.1 eV, has 5 peaks, of which the lowest in energy and the most prominent are 4.0 at 6.5 eV, 2.4 at 9.1 eV, 2.1 at 10.2 eV and 3.1 at 11.7 eV.", "The onsets share the error of HSE06's gap. In our tests on crystals other than halides to which it gave 4 to 6 eV, HSE06 missed 14 measured band gaps by 0.4 eV on average, nearly always too narrow, and 28 edges of absorption by as much, either way."]}, "run_times": {"this_property": ["HSE06 single point with band energies (9 atoms, 3×3×3 k-mesh, bands at 3 k-points): 7 s on 16 vCPUs (AMD EPYC).", "r²SCAN+rVV10 single point with independent-particle optics (9 atoms, 5×5×5 k-mesh, 79 bands, k·p interpolation between the k-points): 16 s on 4 vCPUs (AMD EPYC).", "r²SCAN+rVV10 single point with independent-particle optics (9 atoms, 5×5×5 k-mesh, 1 k-point for the optics, 22 empty bands): 11 s on 4 vCPUs (AMD EPYC).", "Together these used 3.7 vCPU-minutes."]}}